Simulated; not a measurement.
{"material": "amorphous Ga₈₀Sn₁₂Si₈ oxide", "family": "amorphous oxide semiconductors", "design": {"base": "Ga", "second": "Sn", "second_percent": 12, "third": "Si", "third_percent": 8, "fourth": null, "fourth_percent": 0}, "nominal_atomic_percent": {"Ga": 30.77, "O": 61.54, "Si": 3.08, "Sn": 4.62}, "method": "The learned potential PET-MAD-S 1.6 cooled 6 melts of about 98 atoms (starting temperature 2800 to 3200 K) at 62 to 71 K/ps, with its pressure corrected to DFT's, to 45% of their starting temperature, and then to 300 K in a few ps. r²SCAN+rVV10 then relaxed each glass's atoms and volume at 0 K. Springs kept the hot anions from pairing. So fast a quench leaves more disorder than a real glass has, and the composition may really crystallise or unmix. VASP then calculated the cells in r²SCAN+rVV10 at one k-point, without spin. A cell counts as relaxed if no force is over 0.15 eV/Å. A learned potential proposes how the ions follow a strain or a field, and directions in which it slides are pinned. That can leave one cell's modulus a fifth too high. The moduli are Voigt's averages, an upper bound. Neighbours are counted within 1.32 times the cation's usual distance to its three nearest anions, and their means are over the cations. The mean bond length averages each kind of bond's median. The formation energy is from the elements' crystals and molecules, whose runs had their own cutoff and k-meshes, with no correction. The electrons' responses are plain r²SCAN's. The spectrum is of independent electrons on a finer mesh, with the empty bands raised by HSE06's shift. Tauc's line is fitted where α is 30,000 to 200,000 per cm, and no gap is given where it ends well below the cells' lowest transitions. The index is at 633 nm, from ε∞ in a finite field, with that spectrum's dispersion.", "check_against_measurements": {"summary": "Against measurements on dense films and bulk glasses of oxides and oxynitrides, this method's mean error, and its root-mean-square error in a change, were: density 1% low and 5% (45 cases); Young's modulus 18% low and 21% (29 cases); index 1% high and 3% (34 cases); dielectric constant κ 3% low and 37% (76 cases); Tauc gap 13% low and 23% (31 cases, and 1 with no value). Over amorphous materials of all sorts, they were 1% high and 2% for 50 bond lengths, and 1% high and 13% for 53 coordination numbers. No formation energy or thermal conductivity was compared.", "properties": {"density": {"bar": "met", "least_change_taken_as_resolved": "12%"}, "Young's modulus": {"bar": "missed, with an error in a change of 21% (23% among films), against a bar of 11% and 64% for predicting no change", "least_change_taken_as_resolved": "26%"}, "refractive index": {"bar": "missed, with an error in a change of 4.1% among films, against a bar of 3.5% and 19% for predicting no change", "least_change_taken_as_resolved": "7%"}, "dielectric constant κ": {"bar": "missed, with an error in a change of 37% (45% among films), against a bar of 15% and 90% for predicting no change", "least_change_taken_as_resolved": "57%"}, "mean bond length": {"bar": "missed, with an error in a change of 2.7% among films, against a bar of 2% and 22% for predicting no change", "least_change_taken_as_resolved": "4%"}, "mean coordination number": {"bar": "missed, with an error in a change of 13% (15% among films), against a bar of 10% and 69% for predicting no change", "least_change_taken_as_resolved": "17%"}}}, "density_g_per_cm3": {"mean": 5.212, "standard_error": 0.048, "cells": 6}, "youngs_modulus_gpa": {"mean": 117.886, "standard_error": 4.842, "cells": 6}, "refractive_index": {"mean": 1.878, "standard_error": 0.005, "cells": 4}, "static_dielectric_constant": {"mean": 11.135, "standard_error": 0.354, "cells": 4}, "mean_coordination": {"mean": 4.733, "standard_error": 0.042, "cells": 6}, "mean_bond_length_angstrom": {"mean": 1.901, "standard_error": 0.003, "cells": 6}, "formation_energy_ev_per_atom": {"mean": -2.054, "standard_error": 0.006, "cells": 6}, "reuss_lower_bound_on_youngs_modulus_gpa": 108.969, "neighbours": {"Ga": {"O": {"number": 4.628, "median_distance_angstrom": 1.894}}, "O": {"Ga": {"number": 2.314, "median_distance_angstrom": 1.894}, "Si": {"number": 0.203, "median_distance_angstrom": 1.641}, "Sn": {"number": 0.442, "median_distance_angstrom": 2.059}}, "Si": {"O": {"number": 4.056, "median_distance_angstrom": 1.641}}, "Sn": {"O": {"number": 5.889, "median_distance_angstrom": 2.059}}}, "notes_on_the_results": {"remarks": ["HSE06's highest filled and lowest empty levels at Γ, which may be a defect's, lie 3.52, 3.59, 3.50, 3.50 eV apart in the cells. It puts the six levels on each side of the gap 1.22 eV further apart, on average, than r²SCAN does.", "No Tauc gap is given, since the fitted line ends below the cells' lowest transitions.", "The cells' own indices are 1.863, 1.881, 1.880, 1.888, and those cells' mean density is 5.203 g/cm³."]}, "run_times": ["melt and quench on the learned potential PET-MAD-S 1.6 (with VASP's single points, to correct its pressure), 6 runs (96 to 99 atoms): 1,954 to 3,458 s each on 16 vCPUs (AMD EPYC, Intel Xeon).", "r²SCAN+rVV10 relaxation in VASP, 6 runs (96 to 99 atoms): 832 to 2,189 s each on 16 vCPUs (AMD EPYC).", "r²SCAN response to a field in VASP, 4 runs (96 to 99 atoms): 1,171 to 2,481 s each on 16 vCPUs (AMD EPYC, Intel Xeon).", "r²SCAN+rVV10 force constants in VASP, 4 runs (96 to 99 atoms): 744 to 1,647 s each on 16 vCPUs (AMD EPYC).", "r²SCAN+rVV10 elastic constants in VASP, 6 runs (96 to 99 atoms): 1,375 to 2,469 s each on 16 vCPUs (AMD EPYC, Intel Xeon).", "HSE06 levels in VASP, 4 runs (96 to 99 atoms): 217 to 447 s each on 16 vCPUs (AMD EPYC, Intel Xeon).", "r²SCAN optical spectrum in VASP, 4 runs (96 to 99 atoms): 1,568 to 2,168 s each on 16 vCPUs (AMD EPYC)."]}